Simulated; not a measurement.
{"formula": "MnV4Se8", "space_group": "F-43m", "property": "surface energy and band edges", "of": {"face": "(1 1 1)", "terminations": ["V, with 3 Se at 1.21 Å beneath it as cut", "Mn, with Se at 0.71 Å beneath it as cut"]}, "method": {"name": "r²SCAN on a slab, with HSE06 for the band edges that are marked so", "program": "dft", "known_error": "Magnets with a gap are untested, and on ten faces of other crystals ionisation energies were on average 0.8 eV too low in r²SCAN and 0.4 eV off in HSE06, and up to 1.7 and 1.1 too low."}, "notes": ["The band edges given are the crystal's own.", "The surface stress is rough: in our test on one face of a metal, it went from 0.8 to 1.9 N/m with the mesh and the thickness.", "The moments are sizes, for each element's outermost atoms, however deep those lie. Each is within a sphere whose radius is about 0.4 of its atom's shortest bond, so a change in that bond at the face changes the value by that alone.", "The cut breaks 6.5 V–Se (2.65 Å) and 2.2 Mn–Se (2.45 Å) bonds per nm², for the two new faces together.", "The slab's two sides differ, so its energy and stress are their means, and any pair of numbers is in the order of the terminations.", "The slab's atoms weren't shaken in DFT, so any distortion that orders the orbitals at the face may have been missed. In our tests with a U on six faces whose ions have a choice of orbitals, shaking lowered two surface energies, by 12 and 23%.", "The slab is bare and stoichiometric. A learned potential (PET-OMat) chose its cut and starting positions, from which r²SCAN relaxed it, with its middle held. A reconstruction may have been missed.", "The remaining notes are on the crystal's structure and ground state.", "r²SCAN can choose the wrong magnetic order, or give one to a crystal that really has none."], "caution": "Some of these results are doubtful; see the notes after them.", "values": {"mean_surface_energy_J_per_m2": 0.61, "ionisation_energy_eV": [4.35, 5.92], "electron_affinity_eV": [3.96, 5.54], "ionisation_energy_hse06_eV": [4.45, 6.23], "electron_affinity_hse06_eV": [3.41, 5.19], "work_function_eV": [4.2, 5.78], "mean_tensile_surface_stress_averaged_over_directions_N_per_m": 0.7, "outer_atoms_move_out_from_slab_middle_A": [{"V": -0.39}, {"Mn": -2.0}], "moment_within_spheres_of_topmost_atoms_μB": [{"V": 0.43, "Mn": 4.07}, {"V": 1.65, "Mn": 3.78}], "their_moment_within_spheres_in_the_crystal_μB": [{"V": 1.64, "Mn": 4.08}, {"V": 1.64, "Mn": 4.08}]}, "structure": {"cell": {"a": 10.332}, "sites": [["Mn", "4a", 0, 0, 0], ["V", "16e", 0.3902, 0.3902, 0.3902], ["Se", "16e", 0.137, 0.137, 0.137], ["Se", "16e", 0.6271, 0.6271, 0.6271]], "relaxed_in": "r²SCAN", "starting_structure": "a calculated one from the Alexandria database", "slab": {"atoms": 39, "thickness_A": 17.9, "surface_cell": {"a": 7.31, "b": 7.31, "gamma": 120.0}}}, "ground_state": {"method": "r²SCAN", "program": "dft", "energy_above_hull_meV_per_atom": 0, "magnetic_order": "ferromagnetic"}, "notes_on_the_results": {"notes": ["Those differ slightly, which adds to the error of any difference between the runs, and can by itself fail a check.", "Relaxing forms new Mn–Se bonds of 2.69 Å in place of severed ones.", "It moves Mn atoms by up to 2.0 Å, so the values are of a face that has rearranged, and may no longer end as it was cut.", "The slab was started in the crystal's magnetic order, and no other was tried, but the spins of some V atoms near a face turned over.", "The slab has no gap. That may be because its faces have states of their own or charge passes between them, but also because its d or f electrons have filled other orbitals than in the crystal, so all its values are doubtful.", "HSE06 was run on a mesh that is coarse for a slab with no gap, so its band edges are less sure.", "The remaining notes are on the crystal's structure and ground state.", "Without a U, the gap in r²SCAN of a compound with moments on an open d shell can be several times too narrow."]}, "run_times": {"this_property": ["The learned potential PET-OMat, first guess at the structure, which DFT may not use (13 atoms): 8 s on 4 vCPUs (AMD EPYC).", "The learned potential PET-OMat, screening and relaxations of candidate slabs, 3 runs (at most 96 atoms): from 62 s (1 face) to 2.2 min (7 faces) on 16 vCPUs, summing to 4.7 min.", "r²SCAN relaxation in a fixed cell, 6 runs (spin-polarised, cell with vacuum): from 47 s (26 atoms, 16 k-points, 5 steps) to 2.0 min (65 atoms, 12 k-points, 5 steps) on 16 vCPUs, summing to 7.1 min.", "r²SCAN single point, 10 runs (spin-polarised): from 36 s (26 atoms, 16 k-points, cell with vacuum) to 2.6 min (39 atoms, 64 k-points, cell with vacuum) on 16 vCPUs (Intel Xeon), summing to 14 min.", "r²SCAN single point, 5 runs (spin-polarised): from 30 s (13 atoms, 112 k-points) to 2.0 min (13 atoms, 120 k-points) on 4 vCPUs, summing to 5.5 min.", "r²SCAN single point with band energies, 2 runs (spin-polarised, cell with vacuum): 67 s (39 atoms, 16 k-points, bands at 10 k-points) and 6.6 min (65 atoms, 12 k-points, bands at 14 k-points) on 16 vCPUs (Intel Xeon).", "r²SCAN single point with band energies, 2 runs (13 atoms, bands at 1 k-point, spin-polarised): 12 s (3×3×3 k-mesh) and 17 s (4×4×4 k-mesh) on 4 vCPUs (AMD EPYC).", "HSE06 single point with band energies (13 atoms, 3×3×3 k-mesh, bands at 1 k-point, spin-polarised): 52 s on 16 vCPUs (Intel Xeon).", "HSE06 single point, 3 runs (spin-polarised, cell with vacuum): from 11 min (26 atoms, 9 k-points) to 19 min (39 atoms, 6 k-points) on 16 vCPUs (Intel Xeon), summing to 47 min.", "r²SCAN relaxation in a fixed cell (26 atoms, 16 k-points, spin-polarised, cell with vacuum, 5 steps): 2.9 min on 16 vCPUs (AMD EPYC).", "Together these used 23 vCPU-hours.", "These runs were for 3 cuts of its faces together."]}}